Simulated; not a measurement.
{"material": "amorphous Zr₀.₆La₀.₄O₁.₈ on GaN", "family": "amorphous insulators on GaN and silicon carbide", "design": {"channel": "GaN", "host": "Zr", "guest": "La", "share": 0.4, "nitrogen": 0}, "what": "one periodic stack of amorphous Zr₀.₆La₀.₄O₁.₈ and GaN(0001), with two interfaces", "formula": "Ga120La14Zr21H18N120O72", "method": "Quenched from the melt with the learned potential PET-MAD, and partly relaxed in r²SCAN with the channel's inner planes held. The barriers use this stack's line-up, HSE06 edges for the channel, and dielectric-dependent PBE0 edges for the vibrating glass. The channel is two mirrored halves, whose backs are capped with hydrogen and face each other across a gap.", "check_against_measurements": {"summary": "Barriers for holes were compared with 18 photoemission values from three groups, mostly of simple oxides on GaN. A change of insulator within one group's values was 0.63 eV off, against 1.03 eV for predicting no change, but among the metal oxides alone it was hardly better than predicting no change. Barriers for electrons failed the same check (1.6 eV off, no better than no change), and oxynitrides, the interface's own dipole and the other properties are unchecked.", "properties": {"barrier for holes": {"bar": "missed, with an error in a change of 0.63 eV, where 0.5 was allowed and predicting no change gives 1.03", "least_change_taken_as_resolved": "0.65 eV"}}, "failed": {"barrier for electrons": "an error in a change of 1.63 eV, against a bar of 0.50 and 1.60 for predicting no change"}}, "known_limit": "Against 12 measured cases on GaN and SiC, ten of this method's conduction edges were within about 0.8 eV, as often high as low. MgO's was about 3 eV too low, and that of an oxide of Al and Ti 1.5 eV too high. So a change in the barrier for electrons between insulators was no better than predicting none.", "caveats": ["By our own rule, a cell is partly crystallised if its cations' strongest Bragg peak is over half a perfect crystal's. Glassy ones have 0.15 to 0.4 of it, and some lie between.", "The hybrid's gaps of these glasses can miss those of real films by about 2 eV either way. Silica's is 9.9 eV against a measured 8.9 (Afanas'ev and Stesmans, 2000), and MgO's barriers on GaN are 2.3 eV for holes and 0.1 for electrons, against a measured 1.2 and 2.8 (Supardan and colleagues, 2019)."], "against_photoemission": "This very pair wasn't compared. In the check's ZrO₂ on GaN, the insulator's conduction edge over the channel's valence edge is 0.32 eV below one group's measured value, and the barrier for holes is 0.75 eV above one group's measured value. This design may miss by another amount.", "quench_ps": 13.8, "partly_crystallised": false, "strongest_bragg_peak_of_the_cations": 0.305, "barriers_ev": {"electrons": 1.515, "holes": 0.866}, "r2scan_gap_at_one_k_point_ev": 2.362, "largest_force_left_ev_angstrom": 0.059, "structure_from_learned_potential": {"lattice_angstrom": [[9.567, 5.524, 0.0], [-9.567, 5.524, 0.0], [0.0, 0.0, 45.169]], "sites_fractional": [["Ga", 0.0013, 0.4992, 0.6146], ["Ga", 0.1672, 0.8311, 0.621], ["Ga", 0.9997, 0.999, 0.6213], ["Ga", 0.1722, 0.3303, 0.6208], ["Ga", 0.3333, 0.6605, 0.6194], ["Ga", 0.3341, 0.1667, 0.6217], ["Ga", 0.4996, 0.4958, 0.6212], ["Ga", 0.6678, 0.834, 0.6199], ["Ga", 0.5018, 0.9951, 0.6206], ["Ga", 0.6669, 0.3274, 0.6226], ["Ga", 0.8373, 0.6676, 0.6204], ["Ga", 0.8374, 0.1679, 0.6219], ["N", 0.1667, 0.6655, 0.6056], ["N", 0.3345, 0.9988, 0.6079], ["N", 0.168, 0.1633, 0.6068], ["N", 0.3349, 0.4954, 0.606], ["N", 0.4988, 0.8294, 0.606], ["N", 0.5032, 0.3308, 0.6073], ["N", 0.6678, 0.664, 0.6074], ["N", 0.8355, 0.0018, 0.6066], ["N", 0.6686, 0.1634, 0.6073], ["N", 0.8319, 0.4956, 0.6074], ["N", 0.0028, 0.8338, 0.6067], ["N", 0.0053, 0.334, 0.607], ["Ga", 0.1678, 0.668, 0.5624], ["Ga", 0.3337, 0.0003, 0.5641], ["Ga", 0.1669, 0.1658, 0.5637], ["Ga", 0.3337, 0.4992, 0.5633], ["Ga", 0.5002, 0.8333, 0.5632], ["Ga", 0.5003, 0.3329, 0.564], ["Ga", 0.6663, 0.6662, 0.5639], ["Ga", 0.8338, 0.0004, 0.5637], ["Ga", 0.667, 0.1663, 0.564], ["Ga", 0.8314, 0.4991, 0.5631], ["Ga", 0.0006, 0.834, 0.5636], ["Ga", 0.0007, 0.3318, 0.563], ["N", 0.0, 0.5, 0.5495], ["N", 0.1667, 0.8333, 0.5495], ["N", 0.0, 0.0, 0.5495], ["N", 0.1667, 0.3333, 0.5495], ["N", 0.3333, 0.6667, 0.5495], ["N", 0.3333, 0.1667, 0.5495], ["N", 0.5, 0.5, 0.5495], ["N", 0.6667, 0.8333, 0.5495], ["N", 0.5, 0.0, 0.5495], ["N", 0.6667, 0.3333, 0.5495], ["N", 0.8333, 0.6667, 0.5495], ["N", 0.8333, 0.1667, 0.5495], ["Ga", 0.0, 0.5, 0.5062], ["Ga", 0.1667, 0.8333, 0.5062], ["Ga", 0.0, 0.0, 0.5062], ["Ga", 0.1667, 0.3333, 0.5062], ["Ga", 0.3333, 0.6667, 0.5062], ["Ga", 0.3333, 0.1667, 0.5062], ["Ga", 0.5, 0.5, 0.5062], ["Ga", 0.6667, 0.8333, 0.5062], ["Ga", 0.5, 0.0, 0.5062], ["Ga", 0.6667, 0.3333, 0.5062], ["Ga", 0.8333, 0.6667, 0.5062], ["Ga", 0.8333, 0.1667, 0.5062], ["N", 0.1667, 0.6667, 0.492], ["N", 0.3333, 1.0, 0.492], ["N", 0.1667, 0.1667, 0.492], ["N", 0.3333, 0.5, 0.492], ["N", 0.5, 0.8333, 0.492], ["N", 0.5, 0.3333, 0.492], ["N", 0.6667, 0.6667, 0.492], ["N", 0.8333, 1.0, 0.492], ["N", 0.6667, 0.1667, 0.492], ["N", 0.8333, 0.5, 0.492], ["N", 0.0, 0.8333, 0.492], ["N", 1.0, 0.3333, 0.492], ["Ga", 0.1667, 0.6667, 0.4487], ["Ga", 0.3333, 1.0, 0.4487], ["Ga", 0.1667, 0.1667, 0.4487], ["Ga", 0.3333, 0.5, 0.4487], ["Ga", 0.5, 0.8333, 0.4487], ["Ga", 0.5, 0.3333, 0.4487], ["Ga", 0.6667, 0.6667, 0.4487], ["Ga", 0.8333, 1.0, 0.4487], ["Ga", 0.6667, 0.1667, 0.4487], ["Ga", 0.8333, 0.5, 0.4487], ["Ga", 0.0, 0.8333, 0.4487], ["Ga", 1.0, 0.3333, 0.4487], ["N", 0.0, 0.5, 0.4345], ["N", 0.1667, 0.8333, 0.4345], ["N", 0.0, 0.0, 0.4345], ["N", 0.1667, 0.3333, 0.4345], ["N", 0.3333, 0.6667, 0.4345], ["N", 0.3333, 0.1667, 0.4345], ["N", 0.5, 0.5, 0.4345], ["N", 0.6667, 0.8333, 0.4345], ["N", 0.5, 0.0, 0.4345], ["N", 0.6667, 0.3333, 0.4345], ["N", 0.8333, 0.6667, 0.4345], ["N", 0.8333, 0.1667, 0.4345], ["Ga", 0.0, 0.5, 0.3912], ["Ga", 0.1667, 0.8333, 0.3912], ["Ga", 0.0, 0.0, 0.3912], ["Ga", 0.1667, 0.3333, 0.3912], ["Ga", 0.3333, 0.6667, 0.3912], ["Ga", 0.3333, 0.1667, 0.3912], ["Ga", 0.5, 0.5, 0.3912], ["Ga", 0.6667, 0.8333, 0.3912], ["Ga", 0.5, 0.0, 0.3912], ["Ga", 0.6667, 0.3333, 0.3912], ["Ga", 0.8333, 0.6667, 0.3912], ["Ga", 0.8333, 0.1667, 0.3912], ["N", 0.1667, 0.6667, 0.377], ["N", 0.3333, 1.0, 0.377], ["N", 0.1667, 0.1667, 0.377], ["N", 0.3333, 0.5, 0.377], ["N", 0.5, 0.8333, 0.377], ["N", 0.5, 0.3333, 0.377], ["N", 0.6667, 0.6667, 0.377], ["N", 0.8333, 1.0, 0.377], ["N", 0.6667, 0.1667, 0.377], ["N", 0.8333, 0.5, 0.377], ["N", 0.0, 0.8333, 0.377], ["N", 1.0, 0.3333, 0.377], ["H", 0.3333, 1.0, 0.3544], ["H", 0.1667, 0.1667, 0.3544], ["H", 0.3333, 0.5, 0.3544], ["H", 0.5, 0.8333, 0.3544], ["H", 0.6667, 0.6667, 0.3544], ["H", 0.6667, 0.1667, 0.3544], ["H", 0.8333, 0.5, 0.3544], ["H", 0.0, 0.8333, 0.3544], ["H", 1.0, 0.3333, 0.3544], ["Ga", 0.0048, 0.5033, 0.9993], ["Ga", 0.1708, 0.8391, 0.0018], ["Ga", 0.0045, 0.0048, 0.0017], ["Ga", 0.1682, 0.3352, 0.9986], ["Ga", 0.3352, 0.669, 0.9988], ["Ga", 0.3392, 0.1721, 0.004], ["Ga", 0.5021, 0.504, 0.9984], ["Ga", 0.6776, 0.8354, 0.999], ["Ga", 0.502, 0.0051, 0.0016], ["Ga", 0.673, 0.3399, 0.0018], ["Ga", 0.8391, 0.6716, 0.9997], ["Ga", 0.831, 0.1643, 0.0002], ["N", 0.1708, 0.6692, 0.0143], ["N", 0.3365, 0.0038, 0.016], ["N", 0.1702, 0.1723, 0.0148], ["N", 0.3341, 0.502, 0.0131], ["N", 0.5058, 0.8354, 0.0119], ["N", 0.5064, 0.3419, 0.0148], ["N", 0.6693, 0.6668, 0.0136], ["N", 0.8369, 0.0022, 0.0149], ["N", 0.6688, 0.1712, 0.0151], ["N", 0.8404, 0.5057, 0.0141], ["N", 0.0026, 0.8372, 0.0148], ["N", 0.0014, 0.3339, 0.0129], ["Ga", 0.1673, 0.6664, 0.0574], ["Ga", 0.3336, 1.0, 0.0586], ["Ga", 0.1666, 0.1678, 0.058], ["Ga", 0.3334, 0.5001, 0.0568], ["Ga", 0.5009, 0.833, 0.0567], ["Ga", 0.5016, 0.3356, 0.0579], ["Ga", 0.6669, 0.6665, 0.057], ["Ga", 0.8334, 0.0001, 0.0578], ["Ga", 0.6673, 0.1674, 0.058], ["Ga", 0.8349, 0.5013, 0.0575], ["Ga", 1.0, 0.8335, 0.0578], ["Ga", 0.0004, 0.3334, 0.0568], ["N", 0.0, 0.5, 0.0717], ["N", 0.1667, 0.8333, 0.0717], ["N", 0.0, 0.0, 0.0717], ["N", 0.1667, 0.3333, 0.0717], ["N", 0.3333, 0.6667, 0.0717], ["N", 0.3333, 0.1667, 0.0717], ["N", 0.5, 0.5, 0.0717], ["N", 0.6667, 0.8333, 0.0717], ["N", 0.5, 0.0, 0.0717], ["N", 0.6667, 0.3333, 0.0717], ["N", 0.8333, 0.6667, 0.0717], ["N", 0.8333, 0.1667, 0.0717], ["Ga", 0.0, 0.5, 0.115], ["Ga", 0.1667, 0.8333, 0.115], ["Ga", 0.0, 0.0, 0.115], ["Ga", 0.1667, 0.3333, 0.115], ["Ga", 0.3333, 0.6667, 0.115], ["Ga", 0.3333, 0.1667, 0.115], ["Ga", 0.5, 0.5, 0.115], ["Ga", 0.6667, 0.8333, 0.115], ["Ga", 0.5, 0.0, 0.115], ["Ga", 0.6667, 0.3333, 0.115], ["Ga", 0.8333, 0.6667, 0.115], ["Ga", 0.8333, 0.1667, 0.115], ["N", 0.1667, 0.6667, 0.1292], ["N", 0.3333, 1.0, 0.1292], ["N", 0.1667, 0.1667, 0.1292], ["N", 0.3333, 0.5, 0.1292], ["N", 0.5, 0.8333, 0.1292], ["N", 0.5, 0.3333, 0.1292], ["N", 0.6667, 0.6667, 0.1292], ["N", 0.8333, 1.0, 0.1292], ["N", 0.6667, 0.1667, 0.1292], ["N", 0.8333, 0.5, 0.1292], ["N", 0.0, 0.8333, 0.1292], ["N", 1.0, 0.3333, 0.1292], ["Ga", 0.1667, 0.6667, 0.1725], ["Ga", 0.3333, 1.0, 0.1725], ["Ga", 0.1667, 0.1667, 0.1725], ["Ga", 0.3333, 0.5, 0.1725], ["Ga", 0.5, 0.8333, 0.1725], ["Ga", 0.5, 0.3333, 0.1725], ["Ga", 0.6667, 0.6667, 0.1725], ["Ga", 0.8333, 1.0, 0.1725], ["Ga", 0.6667, 0.1667, 0.1725], ["Ga", 0.8333, 0.5, 0.1725], ["Ga", 0.0, 0.8333, 0.1725], ["Ga", 1.0, 0.3333, 0.1725], ["N", 0.0, 0.5, 0.1867], ["N", 0.1667, 0.8333, 0.1867], ["N", 0.0, 0.0, 0.1867], ["N", 0.1667, 0.3333, 0.1867], ["N", 0.3333, 0.6667, 0.1867], ["N", 0.3333, 0.1667, 0.1867], ["N", 0.5, 0.5, 0.1867], ["N", 0.6667, 0.8333, 0.1867], ["N", 0.5, 0.0, 0.1867], ["N", 0.6667, 0.3333, 0.1867], ["N", 0.8333, 0.6667, 0.1867], ["N", 0.8333, 0.1667, 0.1867], ["Ga", 0.0, 0.5, 0.23], ["Ga", 0.1667, 0.8333, 0.23], ["Ga", 0.0, 0.0, 0.23], ["Ga", 0.1667, 0.3333, 0.23], ["Ga", 0.3333, 0.6667, 0.23], ["Ga", 0.3333, 0.1667, 0.23], ["Ga", 0.5, 0.5, 0.23], ["Ga", 0.6667, 0.8333, 0.23], ["Ga", 0.5, 0.0, 0.23], ["Ga", 0.6667, 0.3333, 0.23], ["Ga", 0.8333, 0.6667, 0.23], ["Ga", 0.8333, 0.1667, 0.23], ["N", 0.1667, 0.6667, 0.2442], ["N", 0.3333, 1.0, 0.2442], ["N", 0.1667, 0.1667, 0.2442], ["N", 0.3333, 0.5, 0.2442], ["N", 0.5, 0.8333, 0.2442], ["N", 0.5, 0.3333, 0.2442], ["N", 0.6667, 0.6667, 0.2442], ["N", 0.8333, 1.0, 0.2442], ["N", 0.6667, 0.1667, 0.2442], ["N", 0.8333, 0.5, 0.2442], ["N", 0.0, 0.8333, 0.2442], ["N", 1.0, 0.3333, 0.2442], ["H", 0.3333, 1.0, 0.2667], ["H", 0.1667, 0.1667, 0.2667], ["H", 0.3333, 0.5, 0.2667], ["H", 0.5, 0.8333, 0.2667], ["H", 0.6667, 0.6667, 0.2667], ["H", 0.6667, 0.1667, 0.2667], ["H", 0.8333, 0.5, 0.2667], ["H", 0.0, 0.8333, 0.2667], ["H", 1.0, 0.3333, 0.2667], ["La", 0.0063, 0.1027, 0.8603], ["O", 0.1648, 0.8009, 0.6615], ["O", 0.3019, 0.716, 0.769], ["O", 0.8139, 0.8957, 0.7201], ["O", 0.8192, 0.9794, 0.9053], ["La", 0.805, 0.8923, 0.7734], ["O", 0.7578, 0.6879, 0.904], ["O", 0.3214, 0.657, 0.9563], ["O", 0.1379, 0.2546, 0.8203], ["Zr", 0.0218, 0.0287, 0.7032], ["O", 0.6493, 0.1533, 0.9103], ["O", 0.4603, 0.6643, 0.9003], ["O", 0.2072, 0.7951, 0.8547], ["O", 0.269, 0.3222, 0.9038], ["Zr", 0.074, 0.5531, 0.7674], ["O", 0.4747, 0.7668, 0.7125], ["O", 0.3743, 0.9763, 0.7115], ["O", 0.0413, 0.715, 0.7673], ["O", 0.9082, 0.4071, 0.7418], ["O", 0.1818, 0.5688, 0.8971], ["O", 0.3283, 0.8555, 0.9085], ["O", 0.9204, 0.1392, 0.7787], ["O", 0.4961, 0.9856, 0.6622], ["Zr", 0.5189, 0.1861, 0.9372], ["O", 0.4888, 0.522, 0.7226], ["O", 0.6749, 0.3537, 0.9601], ["O", 0.4902, 0.517, 0.9572], ["O", 0.3418, 0.1142, 0.9104], ["Zr", 0.006, 0.6898, 0.6907], ["La", 0.7106, 0.0141, 0.6946], ["Zr", 0.3366, 0.7918, 0.6869], ["Zr", 0.1962, 0.1599, 0.9365], ["O", 0.0241, 0.0175, 0.9604], ["La", 0.9078, 0.2955, 0.9267], ["O", 0.0507, 0.7498, 0.9061], ["Zr", 0.1294, 0.2119, 0.7771], ["O", 0.7171, 0.8423, 0.9585], ["O", 0.3083, 0.6463, 0.6587], ["La", 0.0128, 0.7821, 0.8129], ["O", 0.7756, 0.6874, 0.7934], ["La", 0.433, 0.1797, 0.8121], ["O", 0.6153, 0.9403, 0.7702], ["La", 0.6713, 0.6741, 0.6891], ["O", 0.4138, 0.7235, 0.8316], ["O", 0.96, 0.1778, 0.7132], ["La", 0.5976, 0.9207, 0.9289], ["O", 0.4925, 0.62, 0.7766], ["La", 0.7473, 0.1968, 0.7714], ["O", 0.0292, 0.5296, 0.8096], ["Zr", 0.4526, 0.8652, 0.7976], ["Zr", 0.4116, 0.2881, 0.8779], ["O", 0.5943, 0.0665, 0.8194], ["O", 0.333, 0.9549, 0.794], ["O", 0.6697, 0.8429, 0.66], ["O", 0.5002, 0.0258, 0.9611], ["La", 0.7035, 0.6847, 0.8543], ["Zr", 0.0443, 0.3461, 0.6882], ["O", 0.2142, 0.1707, 0.7194], ["Zr", 0.3499, 0.5161, 0.931], ["O", 0.3524, 0.1875, 0.9631], ["O", 0.6668, 0.1811, 0.7175], ["La", 0.2164, 0.9223, 0.7481], ["Zr", 0.3696, 0.6013, 0.7413], ["O", 0.075, 0.0049, 0.7763], ["O", 0.854, 0.6671, 0.6607], ["O", 0.3571, 0.3117, 0.7832], ["O", 0.8913, 0.9029, 0.8366], ["O", 0.175, 0.3272, 0.956], ["O", 0.1785, 0.8375, 0.9618], ["Zr", 0.4775, 0.1468, 0.6872], ["O", 0.1902, 0.4386, 0.7687], ["O", 0.954, 0.474, 0.6809], ["O", 0.8662, 0.198, 0.6618], ["O", 0.8677, 0.2417, 0.8658], ["O", 0.8664, 0.629, 0.8486], ["O", 0.0397, 0.8593, 0.7129], ["Zr", 0.6559, 0.1264, 0.8631], ["O", 0.2479, 0.0996, 0.8563], ["Zr", 0.7429, 0.5241, 0.9281], ["O", 0.2342, 0.4455, 0.7107], ["Zr", 0.2041, 0.9264, 0.8875], ["O", 0.8464, 0.6797, 0.9585], ["O", 0.5541, 0.375, 0.9109], ["Zr", 0.3523, 0.3546, 0.6945], ["O", 0.7977, 0.571, 0.7167], ["O", 0.6277, 0.3103, 0.7837], ["O", 0.1695, 0.6879, 0.715], ["O", 0.5549, 0.9247, 0.8747], ["La", 0.6127, 0.4901, 0.7635], ["Zr", 0.8767, 0.8668, 0.93], ["O", 0.0144, 0.5075, 0.9579], ["Zr", 0.7654, 0.3845, 0.7042], ["O", 0.1736, 0.3157, 0.6618], ["La", 0.9852, 0.5233, 0.8626], ["O", 0.9949, 0.0001, 0.6616], ["O", 0.8042, 0.1425, 0.9603], ["O", 0.8513, 0.4579, 0.9063], ["O", 0.3451, 0.1823, 0.6632], ["O", 0.6611, 0.3032, 0.6634], ["O", 0.4873, 0.4857, 0.662], ["La", 0.3306, 0.4864, 0.8142], ["O", 0.0716, 0.005, 0.9047], ["Zr", 0.3583, 0.7456, 0.8748], ["Zr", 0.1517, 0.6897, 0.9353], ["O", 0.4741, 0.4401, 0.8471], ["O", 0.545, 0.2251, 0.8595], ["O", 0.5255, 0.3171, 0.7115]]}, "structure_after_r2scan": {"lattice_angstrom": [[9.567, 5.524, 0.0], [-9.567, 5.524, 0.0], [0.0, 0.0, 45.169]], "sites_fractional": [["Ga", 0.0004, 0.5001, 0.6144], ["Ga", 0.1643, 0.8308, 0.6211], ["Ga", 0.9986, 0.9995, 0.6222], ["Ga", 0.1705, 0.3309, 0.6205], ["Ga", 0.3322, 0.6617, 0.6195], ["Ga", 0.3324, 0.1673, 0.6224], ["Ga", 0.4979, 0.496, 0.6215], ["Ga", 0.6663, 0.834, 0.6204], ["Ga", 0.4995, 0.9958, 0.6213], ["Ga", 0.6657, 0.3276, 0.6242], ["Ga", 0.8346, 0.6676, 0.6206], ["Ga", 0.8348, 0.167, 0.6215], ["N", 0.1657, 0.6665, 0.6053], ["N", 0.3324, 0.9993, 0.6081], ["N", 0.1665, 0.1633, 0.6069], ["N", 0.3337, 0.4964, 0.606], ["N", 0.4981, 0.831, 0.6062], ["N", 0.5023, 0.331, 0.6078], ["N", 0.6657, 0.6644, 0.6073], ["N", 0.8346, 0.0013, 0.6067], ["N", 0.6663, 0.1641, 0.6075], ["N", 0.8301, 0.4955, 0.6076], ["N", 0.0004, 0.8341, 0.6069], ["N", 0.0035, 0.334, 0.6067], ["Ga", 0.1679, 0.6682, 0.5625], ["Ga", 0.3335, 0.0005, 0.5644], ["Ga", 0.1668, 0.1656, 0.564], ["Ga", 0.3338, 0.4994, 0.5634], ["Ga", 0.5002, 0.8337, 0.5635], ["Ga", 0.5004, 0.3329, 0.5645], ["Ga", 0.6659, 0.6663, 0.5641], ["Ga", 0.8338, 0.0001, 0.5639], ["Ga", 0.6664, 0.1665, 0.5644], ["Ga", 0.8307, 0.4989, 0.5635], ["Ga", 0.0003, 0.8342, 0.5639], ["Ga", 0.0006, 0.3319, 0.563], ["N", 0.0, 0.5, 0.5495], ["N", 0.1667, 0.8333, 0.5495], ["N", 0.0, 0.0, 0.5495], ["N", 0.1667, 0.3333, 0.5495], ["N", 0.3333, 0.6667, 0.5495], ["N", 0.3333, 0.1667, 0.5495], ["N", 0.5, 0.5, 0.5495], ["N", 0.6667, 0.8333, 0.5495], ["N", 0.5, 0.0, 0.5495], ["N", 0.6667, 0.3333, 0.5495], ["N", 0.8333, 0.6667, 0.5495], ["N", 0.8333, 0.1667, 0.5495], ["Ga", 0.0, 0.5, 0.5062], ["Ga", 0.1667, 0.8333, 0.5062], ["Ga", 0.0, 0.0, 0.5062], ["Ga", 0.1667, 0.3333, 0.5062], ["Ga", 0.3333, 0.6667, 0.5062], ["Ga", 0.3333, 0.1667, 0.5062], ["Ga", 0.5, 0.5, 0.5062], ["Ga", 0.6667, 0.8333, 0.5062], ["Ga", 0.5, 0.0, 0.5062], ["Ga", 0.6667, 0.3333, 0.5062], ["Ga", 0.8333, 0.6667, 0.5062], ["Ga", 0.8333, 0.1667, 0.5062], ["N", 0.1667, 0.6667, 0.492], ["N", 0.3333, 1.0, 0.492], ["N", 0.1667, 0.1667, 0.492], ["N", 0.3333, 0.5, 0.492], ["N", 0.5, 0.8333, 0.492], ["N", 0.5, 0.3333, 0.492], ["N", 0.6667, 0.6667, 0.492], ["N", 0.8333, 1.0, 0.492], ["N", 0.6667, 0.1667, 0.492], ["N", 0.8333, 0.5, 0.492], ["N", 0.0, 0.8333, 0.492], ["N", 1.0, 0.3333, 0.492], ["Ga", 0.1667, 0.6667, 0.4487], ["Ga", 0.3333, 1.0, 0.4487], ["Ga", 0.1667, 0.1667, 0.4487], ["Ga", 0.3333, 0.5, 0.4487], ["Ga", 0.5, 0.8333, 0.4487], ["Ga", 0.5, 0.3333, 0.4487], ["Ga", 0.6667, 0.6667, 0.4487], ["Ga", 0.8333, 1.0, 0.4487], ["Ga", 0.6667, 0.1667, 0.4487], ["Ga", 0.8333, 0.5, 0.4487], ["Ga", 0.0, 0.8333, 0.4487], ["Ga", 1.0, 0.3333, 0.4487], ["N", 0.0, 0.5, 0.4345], ["N", 0.1667, 0.8333, 0.4345], ["N", 0.0, 0.0, 0.4345], ["N", 0.1667, 0.3333, 0.4345], ["N", 0.3333, 0.6667, 0.4345], ["N", 0.3333, 0.1667, 0.4345], ["N", 0.5, 0.5, 0.4345], ["N", 0.6667, 0.8333, 0.4345], ["N", 0.5, 0.0, 0.4345], ["N", 0.6667, 0.3333, 0.4345], ["N", 0.8333, 0.6667, 0.4345], ["N", 0.8333, 0.1667, 0.4345], ["Ga", 0.0, 0.5, 0.3912], ["Ga", 0.1667, 0.8333, 0.3912], ["Ga", 0.0, 0.0, 0.3912], ["Ga", 0.1667, 0.3333, 0.3912], ["Ga", 0.3333, 0.6667, 0.3912], ["Ga", 0.3333, 0.1667, 0.3912], ["Ga", 0.5, 0.5, 0.3912], ["Ga", 0.6667, 0.8333, 0.3912], ["Ga", 0.5, 0.0, 0.3912], ["Ga", 0.6667, 0.3333, 0.3912], ["Ga", 0.8333, 0.6667, 0.3912], ["Ga", 0.8333, 0.1667, 0.3912], ["N", 0.1667, 0.6667, 0.377], ["N", 0.3333, 1.0, 0.377], ["N", 0.1667, 0.1667, 0.377], ["N", 0.3333, 0.5, 0.377], ["N", 0.5, 0.8333, 0.377], ["N", 0.5, 0.3333, 0.377], ["N", 0.6667, 0.6667, 0.377], ["N", 0.8333, 1.0, 0.377], ["N", 0.6667, 0.1667, 0.377], ["N", 0.8333, 0.5, 0.377], ["N", 0.0, 0.8333, 0.377], ["N", 1.0, 0.3333, 0.377], ["H", 0.3333, 1.0, 0.3544], ["H", 0.1667, 0.1667, 0.3544], ["H", 0.3333, 0.5, 0.3544], ["H", 0.5, 0.8333, 0.3544], ["H", 0.6667, 0.6667, 0.3544], ["H", 0.6667, 0.1667, 0.3544], ["H", 0.8333, 0.5, 0.3544], ["H", 0.0, 0.8333, 0.3544], ["H", 1.0, 0.3333, 0.3544], ["Ga", 0.0013, 0.5006, 0.9992], ["Ga", 0.1675, 0.8367, 0.0016], ["Ga", 0.0008, 0.0022, 0.0019], ["Ga", 0.1648, 0.333, 0.9986], ["Ga", 0.3318, 0.6667, 0.9989], ["Ga", 0.3351, 0.1702, 0.0039], ["Ga", 0.4987, 0.5021, 0.9981], ["Ga", 0.6737, 0.8338, 0.9991], ["Ga", 0.4991, 0.0049, 0.0016], ["Ga", 0.6695, 0.3387, 0.0012], ["Ga", 0.8356, 0.6697, 0.9992], ["Ga", 0.828, 0.1633, 0.0003], ["N", 0.1677, 0.667, 0.0143], ["N", 0.3329, 0.0021, 0.016], ["N", 0.1668, 0.1702, 0.015], ["N", 0.3314, 0.5002, 0.0132], ["N", 0.5025, 0.8346, 0.0121], ["N", 0.5029, 0.3399, 0.0147], ["N", 0.6662, 0.6651, 0.0136], ["N", 0.8338, 0.0006, 0.015], ["N", 0.6661, 0.1709, 0.0153], ["N", 0.8373, 0.5042, 0.0139], ["N", 0.9993, 0.8347, 0.0148], ["N", 0.9986, 0.3321, 0.0132], ["Ga", 0.1668, 0.6662, 0.0573], ["Ga", 0.3332, 0.9998, 0.0584], ["Ga", 0.1662, 0.1676, 0.0579], ["Ga", 0.3331, 0.4998, 0.0567], ["Ga", 0.5004, 0.8329, 0.0566], ["Ga", 0.5012, 0.3355, 0.0577], ["Ga", 0.6665, 0.6661, 0.0569], ["Ga", 0.8331, 1.0, 0.0577], ["Ga", 0.6669, 0.1676, 0.0579], ["Ga", 0.8344, 0.5011, 0.0572], ["Ga", 0.9995, 0.833, 0.0576], ["Ga", 0.0001, 0.3333, 0.0568], ["N", 0.0, 0.5, 0.0717], ["N", 0.1667, 0.8333, 0.0717], ["N", 0.0, 0.0, 0.0717], ["N", 0.1667, 0.3333, 0.0717], ["N", 0.3333, 0.6667, 0.0717], ["N", 0.3333, 0.1667, 0.0717], ["N", 0.5, 0.5, 0.0717], ["N", 0.6667, 0.8333, 0.0717], ["N", 0.5, 0.0, 0.0717], ["N", 0.6667, 0.3333, 0.0717], ["N", 0.8333, 0.6667, 0.0717], ["N", 0.8333, 0.1667, 0.0717], ["Ga", 0.0, 0.5, 0.115], ["Ga", 0.1667, 0.8333, 0.115], ["Ga", 0.0, 0.0, 0.115], ["Ga", 0.1667, 0.3333, 0.115], ["Ga", 0.3333, 0.6667, 0.115], ["Ga", 0.3333, 0.1667, 0.115], ["Ga", 0.5, 0.5, 0.115], ["Ga", 0.6667, 0.8333, 0.115], ["Ga", 0.5, 0.0, 0.115], ["Ga", 0.6667, 0.3333, 0.115], ["Ga", 0.8333, 0.6667, 0.115], ["Ga", 0.8333, 0.1667, 0.115], ["N", 0.1667, 0.6667, 0.1292], ["N", 0.3333, 1.0, 0.1292], ["N", 0.1667, 0.1667, 0.1292], ["N", 0.3333, 0.5, 0.1292], ["N", 0.5, 0.8333, 0.1292], ["N", 0.5, 0.3333, 0.1292], ["N", 0.6667, 0.6667, 0.1292], ["N", 0.8333, 1.0, 0.1292], ["N", 0.6667, 0.1667, 0.1292], ["N", 0.8333, 0.5, 0.1292], ["N", 0.0, 0.8333, 0.1292], ["N", 1.0, 0.3333, 0.1292], ["Ga", 0.1667, 0.6667, 0.1725], ["Ga", 0.3333, 1.0, 0.1725], ["Ga", 0.1667, 0.1667, 0.1725], ["Ga", 0.3333, 0.5, 0.1725], ["Ga", 0.5, 0.8333, 0.1725], ["Ga", 0.5, 0.3333, 0.1725], ["Ga", 0.6667, 0.6667, 0.1725], ["Ga", 0.8333, 1.0, 0.1725], ["Ga", 0.6667, 0.1667, 0.1725], ["Ga", 0.8333, 0.5, 0.1725], ["Ga", 0.0, 0.8333, 0.1725], ["Ga", 1.0, 0.3333, 0.1725], ["N", 0.0, 0.5, 0.1867], ["N", 0.1667, 0.8333, 0.1867], ["N", 0.0, 0.0, 0.1867], ["N", 0.1667, 0.3333, 0.1867], ["N", 0.3333, 0.6667, 0.1867], ["N", 0.3333, 0.1667, 0.1867], ["N", 0.5, 0.5, 0.1867], ["N", 0.6667, 0.8333, 0.1867], ["N", 0.5, 0.0, 0.1867], ["N", 0.6667, 0.3333, 0.1867], ["N", 0.8333, 0.6667, 0.1867], ["N", 0.8333, 0.1667, 0.1867], ["Ga", 0.0, 0.5, 0.23], ["Ga", 0.1667, 0.8333, 0.23], ["Ga", 0.0, 0.0, 0.23], ["Ga", 0.1667, 0.3333, 0.23], ["Ga", 0.3333, 0.6667, 0.23], ["Ga", 0.3333, 0.1667, 0.23], ["Ga", 0.5, 0.5, 0.23], ["Ga", 0.6667, 0.8333, 0.23], ["Ga", 0.5, 0.0, 0.23], ["Ga", 0.6667, 0.3333, 0.23], ["Ga", 0.8333, 0.6667, 0.23], ["Ga", 0.8333, 0.1667, 0.23], ["N", 0.1667, 0.6667, 0.2442], ["N", 0.3333, 1.0, 0.2442], ["N", 0.1667, 0.1667, 0.2442], ["N", 0.3333, 0.5, 0.2442], ["N", 0.5, 0.8333, 0.2442], ["N", 0.5, 0.3333, 0.2442], ["N", 0.6667, 0.6667, 0.2442], ["N", 0.8333, 1.0, 0.2442], ["N", 0.6667, 0.1667, 0.2442], ["N", 0.8333, 0.5, 0.2442], ["N", 0.0, 0.8333, 0.2442], ["N", 1.0, 0.3333, 0.2442], ["H", 0.3333, 1.0, 0.2667], ["H", 0.1667, 0.1667, 0.2667], ["H", 0.3333, 0.5, 0.2667], ["H", 0.5, 0.8333, 0.2667], ["H", 0.6667, 0.6667, 0.2667], ["H", 0.6667, 0.1667, 0.2667], ["H", 0.8333, 0.5, 0.2667], ["H", 0.0, 0.8333, 0.2667], ["H", 1.0, 0.3333, 0.2667], ["La", 0.9916, 0.1033, 0.8605], ["O", 0.1539, 0.7969, 0.6613], ["O", 0.279, 0.707, 0.7704], ["O", 0.8039, 0.8906, 0.7206], ["O", 0.8195, 0.9945, 0.9074], ["La", 0.7957, 0.8825, 0.7747], ["O", 0.7548, 0.6916, 0.903], ["O", 0.316, 0.6526, 0.9569], ["O", 0.1219, 0.2381, 0.819], ["Zr", 0.0142, 0.0228, 0.7044], ["O", 0.6372, 0.1512, 0.9103], ["O", 0.4558, 0.6617, 0.9014], ["O", 0.2045, 0.7927, 0.8556], ["O", 0.2535, 0.3142, 0.9034], ["Zr", 0.0562, 0.538, 0.7734], ["O", 0.4609, 0.7684, 0.7131], ["O", 0.3602, 0.9764, 0.7116], ["O", 0.0257, 0.7016, 0.777], ["O", 0.8842, 0.4029, 0.7472], ["O", 0.1792, 0.5644, 0.8985], ["O", 0.3253, 0.8528, 0.9095], ["O", 0.907, 0.1286, 0.7776], ["O", 0.4888, 0.9864, 0.6627], ["Zr", 0.5094, 0.1866, 0.9372], ["O", 0.4711, 0.5195, 0.7222], ["O", 0.6648, 0.3536, 0.9599], ["O", 0.4826, 0.5115, 0.9571], ["O", 0.3308, 0.1113, 0.9107], ["Zr", 0.9943, 0.6839, 0.6907], ["La", 0.7034, 0.0108, 0.6951], ["Zr", 0.3287, 0.7956, 0.6866], ["Zr", 0.1848, 0.1546, 0.9366], ["O", 0.0163, 0.0123, 0.961], ["La", 0.8937, 0.2896, 0.9255], ["O", 0.0462, 0.7373, 0.9058], ["Zr", 0.117, 0.2049, 0.7749], ["O", 0.7067, 0.8395, 0.9588], ["O", 0.3049, 0.6504, 0.6586], ["La", 0.0492, 0.8335, 0.8181], ["O", 0.7191, 0.6698, 0.7976], ["La", 0.4159, 0.1749, 0.812], ["O", 0.6007, 0.9268, 0.7716], ["La", 0.6628, 0.6704, 0.6903], ["O", 0.4071, 0.718, 0.8328], ["O", 0.9492, 0.1729, 0.7131], ["La", 0.5889, 0.9214, 0.9296], ["O", 0.459, 0.6073, 0.7764], ["La", 0.7275, 0.1822, 0.7728], ["O", 0.0527, 0.4958, 0.8152], ["Zr", 0.4395, 0.8558, 0.7989], ["Zr", 0.3977, 0.2819, 0.8775], ["O", 0.5799, 0.0564, 0.8201], ["O", 0.3166, 0.9455, 0.7959], ["O", 0.6652, 0.8409, 0.6604], ["O", 0.494, 0.0289, 0.9615], ["La", 0.6957, 0.6736, 0.8486], ["Zr", 0.0314, 0.3382, 0.6876], ["O", 0.202, 0.1775, 0.7199], ["Zr", 0.3411, 0.5107, 0.9307], ["O", 0.3425, 0.1846, 0.9632], ["O", 0.6547, 0.1736, 0.7189], ["La", 0.2007, 0.891, 0.7491], ["Zr", 0.3478, 0.5972, 0.7406], ["O", 0.069, 0.9989, 0.775], ["O", 0.8444, 0.6646, 0.6608], ["O", 0.3411, 0.3062, 0.7828], ["O", 0.879, 0.9066, 0.8346], ["O", 0.1683, 0.3228, 0.9565], ["O", 0.1723, 0.8327, 0.9618], ["Zr", 0.4723, 0.1491, 0.6886], ["O", 0.1703, 0.4266, 0.7668], ["O", 0.9428, 0.4679, 0.6844], ["O", 0.8595, 0.1951, 0.6612], ["O", 0.8558, 0.2346, 0.8667], ["O", 0.8854, 0.6488, 0.8454], ["O", 0.0291, 0.8519, 0.7139], ["Zr", 0.6441, 0.1225, 0.8634], ["O", 0.226, 0.0769, 0.8557], ["Zr", 0.7304, 0.5256, 0.9271], ["O", 0.22, 0.4451, 0.7093], ["Zr", 0.1972, 0.9205, 0.8891], ["O", 0.8378, 0.6774, 0.9583], ["O", 0.5405, 0.3733, 0.9101], ["Zr", 0.3396, 0.3553, 0.6937], ["O", 0.7926, 0.574, 0.7173], ["O", 0.6084, 0.3003, 0.784], ["O", 0.1614, 0.691, 0.7153], ["O", 0.5501, 0.9216, 0.8755], ["La", 0.5808, 0.4776, 0.7648], ["Zr", 0.8659, 0.8664, 0.9297], ["O", 0.0091, 0.5022, 0.9581], ["Zr", 0.7555, 0.3823, 0.7083], ["O", 0.1694, 0.3175, 0.6611], ["La", 0.9854, 0.5331, 0.8638], ["O", 0.9941, 0.0002, 0.6625], ["O", 0.7966, 0.1425, 0.9607], ["O", 0.8368, 0.4551, 0.9059], ["O", 0.3404, 0.1834, 0.6637], ["O", 0.6575, 0.3027, 0.6649], ["O", 0.4816, 0.4861, 0.662], ["La", 0.3004, 0.477, 0.8142], ["O", 0.0607, 0.995, 0.9054], ["Zr", 0.3568, 0.7426, 0.8758], ["Zr", 0.1469, 0.6827, 0.9359], ["O", 0.4513, 0.4265, 0.8461], ["O", 0.5287, 0.2174, 0.8596], ["O", 0.5227, 0.3201, 0.7128]]}, "definitions": "The barrier for holes is the channel's valence edge less the insulator's, and that for electrons is the insulator's conduction edge less the channel's. By our own rule, the glass's valence edge passes over one filled level for every 20 anions, which in oxides usually puts it 0.2 to 0.7 eV under the highest, and with nitrogen can put it further. Its conduction edge passes over up to as many empty levels that are spread over fewer than ten atoms.", "run_times": ["r²SCAN and HSE06 on the channel's crystal (4 atoms): 11 s on 16 vCPUs (Intel Xeon).", "melt, quench and vibrations of the glass with PET-MAD, 6 runs (98 atoms): 708 to 824 s each on 4 vCPUs (Intel Xeon).", "r²SCAN relaxation of the glass in the DFT code, 6 runs (98 atoms): 171 to 575 s each on 16 vCPUs (AMD EPYC, Intel Xeon).", "levels of the glass in the DFT code, once with HSE06 and twice with dielectric-dependent PBE0, 6 runs (98 atoms): 228 to 655 s each on 16 vCPUs (AMD EPYC, Intel Xeon).", "melt and quench of the insulator on the channel with PET-MAD, 10 runs (275 atoms): 872 to 2,039 s each on 16 vCPUs (AMD EPYC, Intel Xeon).", "r²SCAN relaxation of the stack in the DFT code, 10 runs (365 atoms): 329 to 587 s each on 16 vCPUs (AMD EPYC)."]}